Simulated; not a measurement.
{"material": "amorphous Si₇₂Ge₂₁B₇ oxide", "family": "silicate glasses and oxynitrides", "design": {"base": "Si", "second": "Ge", "second_percent": 21, "third": "B", "third_percent": 7, "fourth": null, "fourth_percent": 0, "nitrogen": 0}, "nominal_atomic_percent": {"B": 2.36, "Ge": 7.08, "O": 66.27, "Si": 24.28}, "method": "One cell of this glass, which learned potentials quenched from the melt and DFT then relaxed. One cell's values scatter about the glass's. Springs kept the hot anions from pairing. So fast a quench leaves more disorder than a real glass has, and the composition may really crystallise or unmix. VASP then calculated the cells in r²SCAN+rVV10 at one k-point, without spin. A cell counts as relaxed if no force is over 0.15 eV/Å. A learned potential proposes how the ions follow a strain or a field, and directions in which it slides are pinned. That can leave one cell's modulus a fifth too high. The moduli are Voigt's averages, an upper bound. Neighbours are counted within 1.32 times the cation's usual distance to its three nearest anions, and their means are over the cations. The mean bond length averages each kind of bond's median. The formation energy is from the elements' crystals and molecules, whose runs had their own cutoff and k-meshes, with no correction. The electrons' responses are plain r²SCAN's. The spectrum is of independent electrons on a finer mesh, with the empty bands raised by HSE06's shift. Tauc's line is fitted where α is 30,000 to 100,000 per cm, and no gap is given where it ends well below the cells' lowest transitions. The index is at 633 nm, from ε∞ in a finite field, with that spectrum's dispersion.", "check_against_measurements": {"summary": "Against measurements on dense films and bulk glasses of oxides and oxynitrides, this method's mean error, and its root-mean-square error in a change, were: density 1% low and 5% (45 cases); Young's modulus 18% low and 21% (29 cases); index 1% high and 3% (34 cases); dielectric constant κ 3% low and 37% (76 cases); Tauc gap 13% low and 23% (31 cases, and 1 with no value). Over amorphous materials of all sorts, they were 1% high and 2% for 50 bond lengths, and 1% high and 13% for 53 coordination numbers. No formation energy or thermal conductivity was compared.", "properties": {"density": {"bar": "met", "least_change_taken_as_resolved": "12%"}, "Young's modulus": {"bar": "missed, with an error in a change of 21% (23% among films), against a bar of 11% and 64% for predicting no change", "least_change_taken_as_resolved": "26%"}, "refractive index": {"bar": "missed, with an error in a change of 4.1% among films, against a bar of 3.5% and 19% for predicting no change", "least_change_taken_as_resolved": "7%"}, "dielectric constant κ": {"bar": "missed, with an error in a change of 37% (45% among films), against a bar of 15% and 90% for predicting no change", "least_change_taken_as_resolved": "57%"}, "Tauc gap": {"bar": "missed, with an error in a change of 23%, against a bar of 9% and 39% for predicting no change", "least_change_taken_as_resolved": "26%"}, "mean bond length": {"bar": "missed, with an error in a change of 2.7% among films, against a bar of 2% and 22% for predicting no change", "least_change_taken_as_resolved": "4%"}, "mean coordination number": {"bar": "missed, with an error in a change of 13% (15% among films), against a bar of 10% and 69% for predicting no change", "least_change_taken_as_resolved": "17%"}}}, "atoms_in_the_cell": {"B": 2, "Ge": 7, "O": 65, "Si": 24}, "density_g_per_cm3": 2.537, "youngs_modulus_gpa": 61.127, "mean_coordination": 3.939, "mean_bond_length_angstrom": 1.634, "formation_energy_ev_per_atom": -2.704, "static_dielectric_constant": 4.058, "refractive_index": 1.497, "tauc_gap_ev": 6.192, "bulk_modulus_gpa": 37.356, "shear_modulus_gpa": 24.903, "electronic_dielectric_constant": 2.216, "hse06_gap_between_levels_at_gamma_ev": 6.355, "failures": [], "structure_from_the_learned_potential": {"cubic_cell_side_angstrom": 11.394, "positions_angstrom": {"B": [[7.349, 5.216, 0.391], [11.337, 10.402, 9.683]], "Ge": [[0.253, 4.42, 1.328], [10.386, 7.518, 0.676], [7.914, 7.261, 2.43], [10.651, 10.024, 5.047], [2.672, 3.693, 10.682], [3.76, 7.791, 2.971], [1.324, 9.606, 3.593]], "O": [[2.207, 6.642, 5.57], [10.992, 9.994, 3.297], [0.823, 5.018, 7.032], [0.982, 9.666, 5.36], [6.914, 8.301, 3.396], [10.425, 5.005, 5.041], [0.612, 3.008, 5.369], [2.71, 4.298, 4.385], [2.955, 0.71, 5.361], [4.401, 1.079, 3.154], [10.818, 5.936, 1.206], [9.516, 3.325, 9.734], [2.268, 2.075, 10.205], [6.033, 9.539, 5.691], [6.047, 3.083, 6.154], [9.336, 1.312, 8.029], [4.296, 5.083, 6.301], [0.452, 4.136, 3.008], [10.068, 0.032, 5.873], [4.513, 9.233, 3.596], [2.479, 4.862, 9.4], [0.354, 0.294, 9.747], [3.954, 7.057, 10.115], [9.055, 8.225, 1.539], [8.876, 6.325, 3.501], [8.68, 6.462, 6.181], [7.539, 11.208, 6.939], [6.435, 2.418, 10.316], [0.879, 9.404, 9.682], [10.013, 10.097, 9.661], [6.533, 5.066, 10.695], [9.108, 8.258, 8.001], [0.356, 2.45, 8.462], [5.981, 9.728, 8.418], [2.827, 9.099, 0.021], [2.342, 10.884, 3.039], [9.493, 8.792, 5.439], [11.238, 7.381, 6.755], [3.708, 2.603, 7.094], [4.213, 6.42, 3.954], [2.028, 8.109, 3.02], [2.153, 7.071, 8.097], [7.084, 6.246, 1.261], [5.362, 4.077, 8.536], [9.978, 3.662, 7.155], [8.385, 4.336, 0.579], [1.444, 7.004, 10.61], [4.327, 7.439, 1.36], [10.698, 3.127, 0.657], [7.816, 4.348, 4.768], [6.832, 11.272, 10.455], [4.861, 0.19, 7.022], [2.326, 0.636, 7.957], [5.374, 9.138, 10.958], [7.772, 8.857, 10.142], [8.55, 1.676, 0.174], [6.529, 10.958, 3.501], [6.266, 1.106, 1.319], [9.96, 7.467, 10.367], [1.867, 4.326, 0.686], [6.67, 2.236, 3.674], [4.355, 3.711, 11.051], [1.972, 2.026, 3.32], [0.285, 8.702, 0.792], [8.351, 1.921, 5.618]], "Si": [[7.004, 1.247, 11.28], [8.806, 0.741, 6.608], [3.472, 1.015, 6.858], [8.908, 5.513, 4.877], [2.543, 6.466, 9.538], [1.442, 3.369, 4.011], [4.861, 3.738, 7.029], [6.046, 9.503, 4.056], [5.984, 0.985, 2.905], [10.139, 2.659, 8.408], [7.206, 2.891, 5.053], [4.16, 8.161, 11.31], [9.254, 3.116, 11.322], [11.167, 4.138, 6.176], [6.471, 9.778, 9.967], [1.364, 8.585, 10.984], [5.668, 3.824, 10.109], [1.373, 1.346, 9.067], [1.236, 6.573, 6.867], [3.359, 5.605, 5.07], [6.085, 10.511, 7.001], [9.649, 7.685, 6.613], [9.239, 8.664, 9.545], [2.938, 0.81, 3.746]]}}, "structure_relaxed_by_dft": {"cubic_cell_side_angstrom": 11.367, "positions_angstrom": {"B": [[7.339, 5.218, 0.386], [11.307, 10.38, 9.663]], "Ge": [[0.265, 4.428, 1.336], [10.359, 7.519, 0.686], [7.888, 7.255, 2.426], [10.625, 9.993, 5.04], [2.68, 3.69, 10.663], [3.753, 7.76, 2.959], [1.305, 9.553, 3.561]], "O": [[2.196, 6.63, 5.542], [10.941, 9.953, 3.281], [0.83, 5.008, 7.02], [0.984, 9.616, 5.338], [6.876, 8.269, 3.404], [10.418, 5.011, 5.026], [0.605, 2.986, 5.362], [2.712, 4.27, 4.39], [2.932, 0.688, 5.33], [4.38, 1.056, 3.123], [10.804, 5.946, 1.231], [9.484, 3.355, 9.715], [2.271, 2.073, 10.185], [6.011, 9.508, 5.689], [6.047, 3.083, 6.143], [9.305, 1.323, 8.031], [4.288, 5.083, 6.295], [0.456, 4.141, 3.014], [10.061, 0.016, 5.903], [4.479, 9.211, 3.601], [2.487, 4.851, 9.369], [0.345, 0.302, 9.721], [3.953, 7.05, 10.082], [9.025, 8.235, 1.543], [8.868, 6.321, 3.482], [8.645, 6.437, 6.159], [7.518, 11.178, 6.939], [6.432, 2.414, 10.287], [0.885, 9.387, 9.666], [9.984, 10.062, 9.638], [6.538, 5.066, 10.649], [9.074, 8.229, 7.984], [0.352, 2.466, 8.451], [5.956, 9.695, 8.409], [2.826, 9.073, 0.043], [2.314, 10.84, 3.003], [9.445, 8.774, 5.42], [11.199, 7.367, 6.732], [3.694, 2.595, 7.049], [4.215, 6.391, 3.941], [2.015, 8.057, 2.982], [2.143, 7.069, 8.074], [7.062, 6.25, 1.25], [5.342, 4.062, 8.515], [9.945, 3.671, 7.137], [8.369, 4.333, 0.596], [1.444, 6.986, 10.59], [4.338, 7.401, 1.356], [10.692, 3.136, 0.648], [7.819, 4.322, 4.727], [6.842, 11.245, 10.413], [4.844, 0.19, 7.0], [2.308, 0.638, 7.929], [5.363, 9.137, 10.956], [7.746, 8.81, 10.132], [8.548, 1.676, 0.174], [6.509, 10.924, 3.493], [6.259, 1.097, 1.306], [9.94, 7.434, 10.348], [1.881, 4.338, 0.693], [6.639, 2.22, 3.669], [4.362, 3.714, 11.035], [1.957, 2.015, 3.291], [0.285, 8.703, 0.8], [8.339, 1.902, 5.603]], "Si": [[7.006, 1.241, 11.246], [8.788, 0.735, 6.611], [3.451, 1.005, 6.824], [8.896, 5.498, 4.852], [2.542, 6.456, 9.508], [1.44, 3.351, 4.004], [4.848, 3.73, 7.006], [6.016, 9.477, 4.058], [5.965, 0.974, 2.887], [10.107, 2.675, 8.397], [7.198, 2.877, 5.036], [4.161, 8.141, 11.289], [9.241, 3.123, 11.304], [11.145, 4.131, 6.162], [6.46, 9.749, 9.952], [1.365, 8.569, 10.967], [5.668, 3.823, 10.082], [1.367, 1.353, 9.047], [1.228, 6.567, 6.842], [3.353, 5.588, 5.06], [6.063, 10.481, 6.995], [9.607, 7.665, 6.59], [9.211, 8.628, 9.526], [2.915, 0.789, 3.712]]}}, "run_times": ["melt and quench on the learned potential PET-MAD-S 1.6 (with VASP's single points, to correct its pressure), 6 runs (98 to 103 atoms): 5,920 to 9,894 s each on 4 vCPUs (AMD EPYC).", "r²SCAN+rVV10 relaxation in VASP, 6 runs (98 to 103 atoms): 536 to 1,106 s each on 16 vCPUs (AMD EPYC, Intel Xeon).", "r²SCAN response to a field in VASP, 4 runs (98 to 103 atoms): 1,626 to 3,904 s each on 16 vCPUs (AMD EPYC).", "r²SCAN response to a field in VASP (again, by damped steps, as the Born charges had missed their sum rule), 2 runs (98 atoms): 1,422 to 2,414 s each on 16 vCPUs (AMD EPYC, Intel Xeon).", "r²SCAN+rVV10 force constants in VASP, 4 runs (98 to 103 atoms): 854 to 1,570 s each on 16 vCPUs (AMD EPYC, Intel Xeon).", "r²SCAN+rVV10 elastic constants in VASP, 6 runs (98 to 103 atoms): 2,021 to 4,188 s each on 16 vCPUs (AMD EPYC).", "HSE06 levels in VASP, 4 runs (98 to 103 atoms): 205 to 400 s each on 16 vCPUs (AMD EPYC).", "r²SCAN optical spectrum in VASP, 4 runs (98 to 103 atoms): 395 to 1,436 s each on 16 vCPUs (AMD EPYC, Intel Xeon)."]}